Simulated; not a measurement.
{"formula": "K2CaCu2Br6", "space_group": "C2/m", "property": "spin–orbit splittings at the band edges", "method": {"name": "r²SCAN with spin–orbit coupling", "program": "dft", "known_error": "In our tests on 11 semiconductors with no atom heavier than tellurium, r²SCAN's split-off energies were typically 5% under the measured ones (in Carrier and Wei, arXiv:cond-mat/0403409), while its gaps are usually too narrow, and its spin splittings have had only one test against measurement (Sakano et al., arXiv:1205.3005)."}, "notes": ["The bands, and so the gap, were made self-consistent with spin–orbit coupling, with no atom moved.", "The crystal has an inversion, which with time reversal keeps every level twofold, so no band's spins are split.", "Coordinates of k are in the reciprocal axes of the conventional cell.", "The remaining notes are on the crystal's structure and ground state.", "r²SCAN binds monovalent Cu in halides too weakly against divalent Cu and the metal, by 0.3 to 0.5 eV for each Cu atom in our tests against measurement. So it makes the real CuCl, CuBr and CuI unstable, and halides with less Cu too stable.", "r²SCAN+rVV10 puts Cu's and Ag's filled d levels too high, so such a compound's gap is typically 1 to 2 eV too narrow, and can close."], "values": {"r²SCAN_gap_without_the_coupling_eV": 2.48, "r²SCAN_gap_with_the_coupling_eV": 2.47, "valence_top_at": "zone-boundary point k = (0, 0, 0.5)", "conduction_bottom_at": "Γ", "valence_spin_splitting_meV": 0, "valence_spin_splitting_coefficient_α_eV_Å": 0, "conduction_spin_splitting_meV": 0, "conduction_spin_splitting_coefficient_α_eV_Å": 0}, "structure": {"cell": {"a": 13.244, "b": 7.679, "c": 7.692, "beta": 121.38}, "sites": [["K", "4i", 0.2382, 0, 0.7066], ["Ca", "2a", 0, 0, 0], ["Cu", "4i", 0.4533, 0, 0.3038], ["Br", "4i", 0.2458, 0, 0.133], ["Br", "8j", 0.0617, 0.2493, 0.3173]], "relaxed_in": "r²SCAN+rVV10", "starting_structure": "a calculated one from the Alexandria database"}, "ground_state": {"method": "r²SCAN+rVV10", "program": "dft", "energy_above_hull_meV_per_atom": 68, "magnetic_order": "none"}, "notes_on_the_results": {"notes": ["Without the coupling, neither edge is a threefold level that lies clear of the other bands, so no split-off energy is given."]}, "run_times": {"this_property": ["r²SCAN single point, 2 runs (11 atoms): 10 s (3×3×3 k-mesh) and 18 s (5×5×5 k-mesh) on 4 vCPUs (Intel Xeon).", "r²SCAN single point with band energies (11 atoms, 3×3×3 k-mesh, bands at 75 k-points): 12 s on 16 vCPUs (Intel Xeon).", "r²SCAN single point with band energies (11 atoms, 3×3×3 k-mesh, bands at 21 k-points): 15 s on 4 vCPUs (Intel Xeon).", "r²SCAN+SOC single point with band energies (11 atoms, 3×3×3 k-mesh, with a search for the band edges over many further k-points): 13 s on 16 vCPUs (Intel Xeon).", "Together these used 9.5 vCPU-minutes."]}}